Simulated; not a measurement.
{"material": "amorphous SiO₂/largely crystalline HfO₂ with an oxide layer of 50% Al and 50% Ca, at 3.6×10¹⁴ cations/cm²", "family": "thinner and thicker dipole layers between amorphous silica and largely crystalline hafnia", "design": {"dopant": "Al", "codopant": "Ca", "share": 50, "cations": 4}, "added_cations_1e14_per_cm2": {"Al": 1.81, "Ca": 1.81}, "method": "Learned potentials made this structure. NEP89 quenched the two films, and PET-MAD relaxed them, and then, with every mass set to 25 u, melted the middle of the stack at 5000 K, held it at 3200 K for 4.5 ps, cooled it to 1400 K in 9 ps and then to 100 K, and relaxed it. r²SCAN at 500 eV (PAW, Γ point, dipole correction) then relaxed it for up to 12 steps, towards 0.12 eV/Å. Atoms tagged 0 stayed where the potentials put them, and those tagged 2 moved as one body. The undoped stacks' and crystalline oxides' values were calculated beforehand in the DFT code, with the same PAW files. A threshold shift is the vacuum step of a blank, which is the same stack with a layer of HfO₂, less this stack's. The blank's layer has as many cations as this one. What HSE06 adds to the blank is taken from a blank with eight. No cell was tested for whether bonds still join the silica to the hafnia.", "check_against_measurements": "At this dose the method failed its check. With La, Al and Y, mean shifts from the blank were 0.165 V off, where predicting no shift gives 0.166, though the three came out in the measured order. From the stack with no layer, which wasn't the check's zero, they were 0.05 V off. The measured values were interpolated or scaled from other doses, and the other elements and quantities are unchecked at this one. Measured with Al alone, in other stacks: +40 mV for each 10¹⁴/cm² (Suarez-Segovia et al., IEEE Electron Device Letters), and +0.12 V for 0.56 nm of its oxide (Zheng et al., IEEE Transactions on Electron Devices, 2022). No measured shift was compared for Ca.", "limits": "There is no silicon channel, gate metal or fixed charge, and the layer was put at the interface by hand. The potentials have no explicit long-range electrostatics. PET-MAD's energies favour large dipoles more than r²SCAN's do, so it probably exaggerates differences between layers. The slab's free faces can set its gap. The melt's height is fixed by an assumed volume for each oxide, which the added thickness mostly repeats.", "note": "This is one small glass. Its step scatters from glass to glass by 0.6 to 1.2 V, depending on the layer, so only the mean of many is a prediction. A state's shares are as the DFT code divides it among the atoms, and another division would give other shares.", "zero_of_the_shifts": "The blank only adds HfO₂ to HfO₂, which should shift nothing, yet its vacuum step lies 0.21 ± 0.05 V from that of the stack with no layer, for an unknown cause. So the zero of these shifts is unsure by about that much, and those from the blank were mostly more negative than the measured ones.", "threshold_shift_of_all_cells_V": {"mean": -0.305, "standard_error": 0.076, "cells": 128, "mean_from_the_stack_with_no_layer": -0.091}, "r2SCAN": {"vacuum_step_hafnia_less_silica_eV": -2.629, "slab_gap_eV": 3.565, "highest_filled_state_shares": {"Si": 0.04, "O": 0.95, "Hf": 0.0, "Ca": 0.0, "Al": 0.01}, "lowest_empty_state_shares": {"Si": 0.0, "O": 0.39, "Hf": 0.61, "Ca": 0.0, "Al": 0.0}, "threshold_shift_V": 2.027, "largest_force_left_eV_per_angstrom": 0.102, "dopants": {"Al": {"effective_coordination_number": 3.92, "oxygen_bond_angstrom": 1.755, "share_of_its_oxygens_on_Si": 0.75, "share_of_its_oxygens_on_Hf": 0.25}, "Ca": {"effective_coordination_number": 4.92, "oxygen_bond_angstrom": 2.421, "share_of_its_oxygens_on_Si": 0.73, "share_of_its_oxygens_on_Hf": 0.64}}, "Si_O_Si_bridges": 42, "oxygens_on_one_Si": 12, "O_O_bonds": 0}, "structure_from_the_learned_potentials": {"cell_angstrom": [10.5, 10.5, 28.0], "elements": "Si Si O O O O O Si O O Si O O O Si O O O Si O O Si Si O O O O Si O O O O Si O Si O Si O Si O O O O O Si O Si Si Si O O Si Si O O O O O O Si O O O O O Si O Si Si O Si O O O O Hf O Hf Hf Hf O O O O O O Hf Hf Hf O O O Hf Hf Hf O O O O O Hf O O O O Hf Hf O O Hf O Hf O O O Hf Hf O O O Hf Hf O O Hf O Hf Hf O Hf O Hf O O O O O O O O O O O O O O O O Ca Al Ca Al O", "tags": "000111010100000011001001000110110001111011011111100000000101101100010110222122122112112112122112112122221111222212121212121111222122111111112222111111111", "positions_angstrom": [[7.484, 8.54, 6.447], [7.099, 0.85, 6.435], [1.597, 6.34, 6.104], [8.21, 0.116, 11.865], [7.062, 2.441, 11.168], [0.281, 9.707, 11.839], [4.735, 9.194, 9.113], [1.754, 6.16, 12.31], [6.748, 2.186, 5.569], [10.111, 1.806, 11.472], [2.865, 2.581, 6.572], [6.34, 3.605, 7.679], [8.898, 7.745, 6.493], [1.711, 3.65, 6.135], [1.023, 4.974, 6.746], [5.766, 0.5, 7.335], [5.559, 4.41, 12.341], [0.9, 5.543, 13.552], [5.43, 6.338, 6.21], [4.28, 2.982, 5.932], [8.059, 4.398, 12.602], [6.027, 9.98, 8.585], [9.657, 0.68, 8.265], [7.399, 2.977, 14.838], [5.428, 6.012, 7.825], [2.886, 7.628, 8.061], [1.308, 4.886, 8.348], [4.015, 4.037, 11.878], [1.153, 6.217, 10.799], [9.919, 5.189, 6.554], [6.653, 0.27, 9.82], [3.695, 4.192, 16.93], [6.574, 5.019, 8.462], [10.076, 2.051, 9.06], [5.82, 3.424, 6.138], [1.657, 3.012, 10.4], [9.681, 0.224, 11.188], [3.653, 2.701, 12.677], [3.98, 7.531, 15.068], [6.456, 7.503, 5.78], [3.611, 1.209, 10.363], [9.994, 4.424, 10.134], [7.07, 8.876, 7.995], [3.163, 5.363, 12.282], [6.921, 4.003, 11.492], [6.756, 4.803, 10.072], [8.436, 4.088, 14.18], [6.821, 0.824, 11.338], [1.859, 9.22, 11.852], [3.097, 2.569, 8.171], [2.08, 8.963, 5.975], [1.762, 10.338, 6.806], [2.645, 7.499, 6.456], [8.332, 1.097, 7.455], [2.472, 10.2, 8.249], [7.482, 9.965, 5.635], [10.321, 6.966, 8.505], [2.439, 8.758, 10.411], [4.007, 6.961, 5.767], [0.418, 5.661, 9.48], [5.572, 0.562, 12.277], [2.395, 1.121, 6.051], [9.56, 10.243, 9.6], [4.04, 3.828, 10.272], [0.201, 0.15, 7.135], [9.241, 6.435, 7.384], [7.943, 5.784, 8.075], [0.063, 2.876, 10.316], [3.154, 8.936, 8.983], [1.819, 7.771, 12.716], [3.096, 2.582, 9.763], [5.884, 4.93, 5.482], [5.585, 4.228, 20.501], [5.588, 7.728, 20.494], [8.113, 0.734, 20.695], [0.119, 7.862, 18.324], [8.11, 7.733, 20.692], [4.329, 0.728, 22.078], [5.317, 0.725, 18.344], [9.578, 4.23, 22.09], [2.859, 7.725, 20.685], [4.208, 5.999, 18.685], [5.266, 7.045, 14.334], [0.338, 0.741, 20.497], [9.899, 3.543, 14.46], [1.456, 5.971, 18.859], [4.33, 4.226, 22.084], [7.648, 2.416, 16.771], [2.878, 9.524, 16.999], [5.619, 2.48, 22.458], [2.096, 2.94, 15.165], [0.334, 4.228, 20.507], [9.579, 7.731, 22.079], [7.861, 5.817, 17.044], [0.108, 4.449, 18.314], [3.179, 2.474, 22.513], [1.508, 9.512, 18.834], [8.917, 3.854, 17.458], [0.37, 9.483, 22.441], [1.477, 0.538, 16.819], [1.747, 9.479, 20.974], [0.336, 7.727, 20.496], [2.863, 0.731, 20.688], [3.18, 9.476, 22.499], [9.441, 6.188, 18.292], [0.218, 0.627, 18.37], [5.168, 4.166, 18.441], [6.38, 4.336, 16.821], [8.429, 5.986, 22.512], [9.582, 0.732, 22.082], [5.589, 0.738, 20.499], [1.743, 2.478, 20.987], [1.63, 7.782, 16.99], [5.618, 9.479, 22.446], [4.109, 2.391, 18.625], [6.995, 5.981, 20.984], [2.704, 2.311, 16.878], [8.11, 4.231, 20.704], [3.998, 0.769, 16.686], [3.18, 5.981, 22.51], [5.501, 7.684, 18.409], [6.997, 9.483, 20.982], [1.148, 2.574, 18.516], [2.9, 6.281, 15.151], [8.09, 9.547, 17.286], [6.692, 2.448, 18.695], [4.327, 7.726, 22.074], [1.742, 5.975, 20.986], [8.431, 9.482, 22.51], [2.771, 5.994, 17.2], [0.369, 5.983, 22.458], [6.995, 2.482, 20.989], [7.022, 7.722, 17.001], [8.129, 5.464, 15.065], [6.684, 0.559, 16.782], [6.753, 9.48, 18.87], [6.728, 5.921, 18.849], [9.138, 1.003, 17.168], [9.439, 9.505, 18.795], [9.599, 8.364, 16.529], [8.431, 2.481, 22.518], [5.618, 5.98, 22.45], [0.371, 2.478, 22.461], [2.859, 4.227, 20.701], [4.26, 9.437, 18.499], [4.25, 7.586, 16.762], [2.751, 10.302, 12.58], [0.972, 4.92, 16.531], [5.44, 4.862, 14.644], [3.894, 1.022, 12.091], [0.828, 7.615, 14.86], [0.958, 4.197, 14.79], [3.095, 8.907, 15.048]]}, "structure_after_r2SCAN": {"cell_angstrom": [10.5, 10.5, 28.0], "elements": "Si Si O O O O O Si O O Si O O O Si O O O Si O O Si Si O O O O Si O O O O Si O Si O Si O Si O O O O O Si O Si Si Si O O Si Si O O O O O O Si O O O O O Si O Si Si O Si O O O O Hf O Hf Hf Hf O O O O O O Hf Hf Hf O O O Hf Hf Hf O O O O O Hf O O O O Hf Hf O O Hf O Hf O O O Hf Hf O O O Hf Hf O O Hf O Hf Hf O Hf O Hf O O O O O O O O O O O O O O O O Ca Al Ca Al O", "tags": "000111010100000011001001000110110001111011011111100000000101101100010110222122122112112112122112112122221111222212121212121111222122111111112222111111111", "positions_angstrom": [[7.484, 8.54, 6.447], [7.099, 0.85, 6.435], [1.597, 6.34, 6.104], [8.184, 0.152, 11.881], [7.002, 2.486, 11.241], [0.241, 9.735, 11.858], [4.735, 9.194, 9.113], [1.715, 6.268, 12.292], [6.748, 2.186, 5.569], [10.072, 1.835, 11.478], [2.865, 2.581, 6.572], [6.34, 3.605, 7.679], [8.898, 7.745, 6.493], [1.711, 3.65, 6.135], [1.023, 4.974, 6.746], [5.766, 0.5, 7.335], [5.481, 4.516, 12.308], [0.691, 5.779, 13.454], [5.43, 6.338, 6.21], [4.28, 2.982, 5.932], [7.99, 4.62, 12.495], [6.027, 9.98, 8.585], [9.657, 0.68, 8.265], [7.105, 3.4, 14.714], [5.428, 6.012, 7.825], [2.886, 7.628, 8.061], [1.308, 4.886, 8.348], [3.939, 4.091, 11.883], [1.208, 6.254, 10.757], [9.919, 5.189, 6.554], [6.643, 0.291, 9.828], [3.412, 4.645, 16.815], [6.574, 5.019, 8.462], [10.076, 2.051, 9.06], [5.82, 3.424, 6.138], [1.656, 2.936, 10.411], [9.646, 0.26, 11.187], [3.642, 2.737, 12.664], [3.707, 8.01, 14.901], [6.456, 7.503, 5.78], [3.761, 1.304, 10.333], [10.028, 4.439, 10.151], [7.07, 8.876, 7.995], [3.085, 5.39, 12.416], [6.844, 4.063, 11.476], [6.704, 4.822, 10.058], [8.222, 4.441, 14.103], [6.79, 0.85, 11.345], [1.836, 9.305, 11.795], [3.097, 2.569, 8.171], [2.08, 8.963, 5.975], [1.762, 10.338, 6.806], [2.645, 7.499, 6.456], [8.332, 1.097, 7.455], [2.472, 10.2, 8.249], [7.482, 9.965, 5.635], [10.321, 6.966, 8.505], [2.404, 8.783, 10.386], [4.007, 6.961, 5.767], [0.43, 5.676, 9.468], [5.566, 0.553, 12.312], [2.395, 1.121, 6.051], [9.545, 10.254, 9.612], [3.936, 3.954, 10.274], [0.201, 0.15, 7.135], [9.241, 6.435, 7.384], [7.943, 5.784, 8.075], [0.062, 2.879, 10.311], [3.154, 8.936, 8.983], [1.837, 7.878, 12.67], [3.111, 2.624, 9.751], [5.884, 4.93, 5.482], [5.297, 4.703, 20.327], [5.3, 8.204, 20.32], [7.825, 1.21, 20.521], [-0.157, 8.324, 18.138], [7.822, 8.208, 20.518], [4.041, 1.203, 21.904], [5.049, 1.175, 18.17], [9.29, 4.706, 21.916], [2.571, 8.2, 20.511], [3.947, 6.485, 18.522], [5.005, 7.573, 14.155], [0.05, 1.216, 20.323], [9.634, 3.846, 14.524], [1.183, 6.441, 18.697], [4.042, 4.701, 21.91], [7.396, 2.869, 16.632], [2.598, 9.976, 16.842], [5.331, 2.955, 22.284], [1.901, 3.327, 15.019], [0.046, 4.704, 20.333], [9.291, 8.206, 21.905], [7.601, 6.279, 16.883], [-0.163, 4.909, 18.165], [2.891, 2.949, 22.339], [1.228, 9.968, 18.662], [8.631, 4.318, 17.356], [0.082, 9.958, 22.267], [1.206, 1.001, 16.673], [1.459, 9.954, 20.8], [0.049, 8.202, 20.323], [2.575, 1.206, 20.514], [2.892, 9.951, 22.325], [9.181, 6.649, 18.121], [-0.058, 1.093, 18.198], [4.906, 4.64, 18.267], [6.101, 4.839, 16.641], [8.141, 6.461, 22.338], [9.294, 1.207, 21.908], [5.302, 1.214, 20.325], [1.455, 2.954, 20.813], [1.342, 8.222, 16.806], [5.33, 9.954, 22.272], [3.859, 2.844, 18.471], [6.707, 6.456, 20.81], [2.451, 2.753, 16.754], [7.822, 4.707, 20.53], [3.731, 1.203, 16.536], [2.892, 6.456, 22.336], [5.233, 8.156, 18.232], [6.709, 9.958, 20.808], [0.889, 3.03, 18.392], [2.679, 6.718, 15.011], [7.824, 10.008, 17.087], [6.425, 2.929, 18.534], [4.04, 8.201, 21.9], [1.454, 6.451, 20.812], [8.143, 9.957, 22.336], [2.512, 6.453, 17.046], [0.081, 6.458, 22.284], [6.707, 2.957, 20.815], [6.751, 8.174, 16.834], [7.922, 5.868, 14.905], [6.413, 1.033, 16.624], [6.488, 9.954, 18.689], [6.466, 6.387, 18.685], [8.873, 1.47, 17.005], [9.158, 9.964, 18.6], [9.325, 8.801, 16.348], [8.143, 2.956, 22.344], [5.33, 6.455, 22.276], [0.083, 2.953, 22.287], [2.571, 4.702, 20.527], [3.984, 9.889, 18.349], [3.98, 8.07, 16.596], [2.707, 10.424, 12.468], [0.729, 5.325, 16.397], [5.195, 5.395, 14.434], [3.924, 1.083, 12.061], [0.548, 7.996, 14.656], [0.703, 4.522, 14.721], [2.775, 9.352, 14.904]]}, "run_times": ["melt and quench of 2 cells with the learned potential PET-MAD, 64 runs (153 atoms): 3,004 to 7,152 s each on 4 vCPUs (AMD EPYC).", "r²SCAN relaxation, 128 runs (153 atoms): 80 to 699 s each on 16 vCPUs (AMD EPYC, Intel Xeon).", "HSE06 single point, 4 runs (153 atoms): 375 to 753 s each on 16 vCPUs (AMD EPYC, Intel Xeon)."]}